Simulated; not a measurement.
{"formula": "CuV3(PO4)6", "space_group": "R3", "property": "band gap", "method": {"name": "HSE06, without phonons or spin–orbit coupling", "program": "dft", "known_error": "In our tests on nine magnetic oxides of copper, HSE06's gap was always wider than the measured one, by 1.4 eV on average."}, "notes": ["Whether the gap is direct is judged in the zone of the magnetic cell, which is twice as large as the crystal's primitive cell and folds its bands.", "Excitations within a partly filled d shell can absorb light far below this gap.", "The remaining notes are on the crystal's structure and ground state.", "r²SCAN can choose the wrong magnetic order, or give one to a crystal that really has none."], "structure": {"cell": {"a": 8.246, "c": 21.459}, "sites": [["Cu", "3a", 0, 0, 0.0019], ["V", "3a", 0, 0, 0.2203], ["V", "3a", 0, 0, 0.4972], ["V", "3a", 0, 0, 0.7148], ["P", "9b", 0.0046, 0.2812, 0.1063], ["P", "9b", 0.0014, 0.7203, 0.6083], ["O", "9b", -0.0107, 0.8127, 0.5477], ["O", "9b", 0.0686, 0.2131, 0.7608], ["O", "9b", -0.0048, 0.8175, 0.2684], ["O", "9b", 0.0812, 0.2224, 0.0527], ["O", "9b", 0.1428, 0.4922, 0.116], ["O", "9b", 0.1924, 0.7333, 0.3296], ["O", "9b", 0.1556, 0.4758, 0.834], ["O", "9b", 0.1952, 0.7503, 0.6149]], "relaxed_in": "r²SCAN", "starting_structure": "a calculated one from the Materials Project"}, "values": {"band_gap_eV": 2.53, "gap_type": "indirect, but nearly direct", "least_direct_gap_eV": 2.55}, "ground_state": {"method": "r²SCAN", "program": "dft", "energy_above_hull_meV_per_atom": 41, "band_gap_eV": 1.34, "magnetic_order": "antiferromagnetic"}, "run_times": {"this_property": ["HSE06 single point with band energies (68 atoms, 4 k-points, bands at 2 k-points, spin-polarised): 85 s on 32 vCPUs (AMD EPYC)."]}}